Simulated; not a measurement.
{"material": "amorphous SiO₂/largely crystalline HfO₂ with an oxide layer of 75% Be and 25% In", "family": "dipole layers between amorphous silica and largely crystalline hafnia", "design": {"dopant": "In", "codopant": "Be", "share": 75}, "added_cations_1e14_per_cm2": {"Be": 5.44, "In": 1.81}, "method": "Learned potentials made this structure. NEP89 quenched the two films, and PET-MAD relaxed them, and then, with every mass set to 25 u, melted the middle of the stack at 5000 K, held it at 3200 K for 4.5 ps, cooled it to 1400 K in 9 ps and then to 100 K, and relaxed it. r²SCAN at 500 eV (PAW, Γ point, dipole correction) then relaxed it for up to 12 steps, towards 0.12 eV/Å. Atoms tagged 0 stayed where the potentials put them, and those tagged 2 moved as one body. The undoped stacks' and crystalline oxides' values were calculated beforehand in the DFT code, with the same PAW files. A threshold shift is the vacuum step of a blank, which is the same stack with a layer of HfO₂, less this stack's.", "check_against_measurements": "This method missed its check: for six elements, differences between mean shifts were 0.32 V off, where 0.25 was allowed and predicting no change gives 0.44. That supports a large change's direction, and not its size. The other quantities are unchecked. No measured shift was compared for Be. No measured shift was compared for In.", "limits": "There is no silicon channel, gate metal or fixed charge, and the layer was put at the interface by hand. The potentials have no explicit long-range electrostatics. PET-MAD's energies favour large dipoles more than r²SCAN's do, so it probably exaggerates differences between layers. The slab's free faces can set its gap. The melt's height is fixed by an assumed volume for each oxide, which the added thickness mostly repeats.", "note": "This is one small glass. Its step scatters from glass to glass by 0.6 to 1.2 V, depending on the layer, so only the mean of many is a prediction. A state's shares are as the DFT code divides it among the atoms, and another division would give other shares.", "zero_of_the_shifts": "The blank only adds HfO₂ to HfO₂, which should shift nothing, yet its vacuum step lies 0.26 ± 0.05 V from that of the stack with no layer, for an unknown cause. So the zero of these shifts is unsure by about that much, and those from the blank were mostly more negative than the measured ones.", "threshold_shift_of_all_cells_V": {"mean": 0.143, "standard_error": 0.076, "cells": 128, "mean_from_the_stack_with_no_layer": 0.407}, "r2SCAN": {"vacuum_step_hafnia_less_silica_eV": -0.372, "slab_gap_eV": 2.583, "highest_filled_state_shares": {"O": 0.96, "Si": 0.0, "Hf": 0.04, "Be": 0.0, "In": 0.0}, "lowest_empty_state_shares": {"O": 0.53, "Si": 0.02, "Hf": 0.08, "Be": 0.03, "In": 0.33}, "threshold_shift_V": -1.308, "largest_force_left_eV_per_angstrom": 0.081, "dopants": {"Be": {"effective_coordination_number": 3.22, "oxygen_bond_angstrom": 1.59, "share_of_its_oxygens_on_Si": 0.65, "share_of_its_oxygens_on_Hf": 0.5}, "In": {"effective_coordination_number": 4.72, "oxygen_bond_angstrom": 2.153, "share_of_its_oxygens_on_Si": 0.44, "share_of_its_oxygens_on_Hf": 0.56}}, "Si_O_Si_bridges": 38, "oxygens_on_one_Si": 20, "O_O_bonds": 0}, "structure_from_the_learned_potentials": {"cell_angstrom": [10.5, 10.5, 28.0], "elements": "O O Si O O Si O Si Si O O O Si O O O O O O O O O O Si O O O O O Si Si O Si Si O O O O Si O O O O Si Si O Si Si Si O O Si Si O Si O O O Si O O O Si O Si O O Si O O O Si O O Hf O O O Hf O Hf O O O O O O Hf O O Hf O O O O O Hf O Hf O Hf O Hf O Hf Hf O Hf Hf Hf O Hf O O Hf O O Hf O Hf O Hf O O O O O O O O Hf Hf O Hf O O O O Hf O Hf O O O Be O O Be O O Be O In Be O O O In O Be Be", "tags": "10111001000001111011110001100110010111100010001010000010110100100001101012122121121112211211112112221122221222212121212211221221111211122221121211111111111111111", "positions_angstrom": [[6.954, 6.431, 11.018], [4.267, 9.809, 8.783], [2.439, 1.328, 11.697], [0.241, 2.943, 13.481], [4.661, 8.326, 11.68], [1.011, 0.326, 6.735], [6.202, 9.382, 6.862], [5.211, 1.125, 12.866], [4.406, 6.244, 7.204], [1.91, 1.123, 5.634], [3.037, 5.492, 7.595], [6.726, 3.792, 5.174], [10.164, 8.204, 6.623], [3.358, 6.144, 10.837], [0.838, 8.084, 16.087], [1.179, 0.64, 12.496], [8.267, 3.34, 11.469], [7.624, 4.59, 7.593], [2.492, 8.686, 10.164], [7.374, 8.919, 11.495], [8.841, 0.84, 11.544], [2.593, 0.83, 10.194], [8.337, 10.475, 7.853], [10.288, 6.881, 9.164], [7.386, 8.302, 8.901], [2.035, 4.131, 9.387], [1.097, 6.573, 9.992], [5.408, 3.419, 7.456], [9.9, 5.67, 8.158], [3.246, 7.747, 11.286], [6.653, 3.454, 11.45], [10.489, 1.35, 7.441], [3.357, 1.663, 6.161], [2.011, 5.296, 10.494], [8.288, 2.269, 6.521], [1.036, 5.001, 11.797], [2.96, 2.545, 16.942], [9.597, 9.958, 17.331], [7.676, 7.723, 10.414], [9.252, 4.658, 5.671], [2.946, 2.609, 7.442], [0.332, 9.541, 6.01], [2.482, 2.881, 11.972], [2.288, 4.052, 7.77], [7.985, 3.82, 6.202], [8.599, 2.178, 9.157], [9.187, 2.2, 10.705], [4.647, 9.438, 7.242], [2.758, 10.013, 9.299], [0.233, 6.815, 5.988], [1.908, 10.267, 7.96], [6.268, 4.406, 8.446], [8.918, 1.454, 7.759], [4.84, 5.424, 5.838], [1.775, 1.567, 16.55], [10.433, 8.205, 8.237], [2.123, 7.758, 12.485], [6.221, 3.867, 9.956], [7.622, 9.087, 7.516], [9.302, 7.269, 10.422], [4.16, 0.255, 6.388], [5.475, 5.844, 8.413], [0.662, 1.393, 13.826], [4.175, 7.852, 6.994], [10.364, 5.351, 6.626], [8.543, 8.26, 6.463], [1.026, 4.237, 6.769], [4.549, 6.245, 15.651], [5.44, 7.339, 14.882], [4.233, 2.712, 5.244], [6.052, 10.222, 13.068], [5.255, 3.833, 5.86], [0.162, 4.37, 19.146], [6.656, 0.782, 22.765], [6.818, 2.602, 18.704], [6.659, 4.282, 22.775], [1.405, 0.78, 22.766], [7.972, 4.602, 18.342], [2.7, 9.522, 22.397], [7.746, 7.688, 17.888], [6.599, 6.116, 18.662], [9.426, 2.53, 21.006], [5.87, 0.81, 19.087], [7.052, 10.267, 16.69], [7.64, 1.273, 14.495], [9.098, 7.782, 22.818], [6.704, 6.028, 20.814], [4.262, 3.976, 17.332], [9.647, 8.506, 12.983], [6.701, 9.532, 20.808], [1.515, 6.072, 18.736], [5.935, 2.788, 16.924], [0.267, 2.229, 16.609], [2.538, 7.725, 18.298], [6.705, 2.538, 20.812], [7.7, 8.752, 14.475], [8.789, 0.882, 16.258], [1.453, 6.026, 20.814], [2.703, 2.526, 22.399], [6.657, 7.783, 22.767], [6.331, 9.418, 18.471], [8.569, 2.105, 17.872], [7.952, 9.528, 22.392], [4.173, 9.524, 21.006], [0.039, 0.78, 21.292], [7.953, 2.528, 22.396], [2.928, 4.832, 18.422], [7.953, 6.029, 22.399], [2.702, 6.024, 22.401], [0.038, 7.779, 21.293], [3.846, 7.776, 22.824], [2.744, 8.791, 16.71], [3.851, 4.274, 22.826], [4.882, 1.819, 14.289], [5.287, 7.776, 21.296], [10.472, 7.584, 19.12], [4.175, 6.026, 21.013], [8.368, 10.291, 13.125], [1.404, 7.776, 22.769], [0.042, 4.279, 21.296], [4.634, 4.632, 15.282], [9.755, 8.058, 17.417], [9.097, 0.776, 22.817], [9.424, 9.53, 21.0], [5.542, 7.74, 19.267], [3.845, 0.771, 22.819], [1.455, 2.536, 20.812], [5.229, 5.985, 17.166], [8.425, 3.838, 15.588], [1.968, 0.09, 17.129], [5.799, 9.278, 15.293], [5.292, 4.278, 21.3], [3.691, 0.624, 12.558], [9.69, 3.948, 17.526], [5.506, 4.206, 19.104], [4.178, 2.528, 21.012], [1.451, 9.527, 20.81], [9.101, 4.277, 22.819], [5.287, 0.776, 21.294], [4.891, 8.996, 17.124], [0.369, 7.016, 12.443], [1.408, 4.279, 22.774], [3.879, 9.906, 15.011], [9.425, 6.029, 21.01], [3.498, 0.778, 14.443], [2.985, 6.744, 15.735], [8.422, 6.175, 13.281], [1.16, 6.579, 15.647], [0.182, 2.65, 10.813], [0.49, 6.122, 14.233], [0.985, 3.374, 11.948], [0.277, 5.717, 16.888], [9.594, 4.574, 14.121], [7.179, 5.779, 12.377], [9.982, 0.484, 14.467], [5.914, 2.03, 11.757], [2.002, 1.378, 14.84], [6.426, 3.213, 14.896], [6.419, 4.419, 12.755], [5.903, 9.039, 11.973], [8.504, 7.698, 13.714]]}, "structure_after_r2SCAN": {"cell_angstrom": [10.5, 10.5, 28.0], "elements": "O O Si O O Si O Si Si O O O Si O O O O O O O O O O Si O O O O O Si Si O Si Si O O O O Si O O O O Si Si O Si Si Si O O Si Si O Si O O O Si O O O Si O Si O O Si O O O Si O O Hf O O O Hf O Hf O O O O O O Hf O O Hf O O O O O Hf O Hf O Hf O Hf O Hf Hf O Hf Hf Hf O Hf O O Hf O O Hf O Hf O Hf O O O O O O O O Hf Hf O Hf O O O O Hf O Hf O O O Be O O Be O O Be O In Be O O O In O Be Be", "tags": "10111001000001111011110001100110010111100010001010000010110100100001101012122121121112211211112112221122221222212121212211221221111211122221121211111111111111111", "positions_angstrom": [[6.937, 6.39, 10.944], [4.267, 9.809, 8.783], [2.405, 1.332, 11.653], [0.191, 2.918, 13.422], [4.661, 8.303, 11.609], [1.011, 0.326, 6.735], [6.202, 9.382, 6.862], [5.155, 1.1, 12.821], [4.406, 6.244, 7.204], [1.91, 1.123, 5.634], [3.037, 5.492, 7.595], [6.726, 3.792, 5.174], [10.164, 8.204, 6.623], [3.345, 6.134, 10.826], [0.76, 8.059, 15.985], [1.135, 0.633, 12.422], [8.248, 3.305, 11.484], [7.624, 4.59, 7.593], [2.477, 8.692, 10.151], [7.36, 8.88, 11.476], [8.833, 0.806, 11.491], [2.581, 0.859, 10.144], [8.337, 10.475, 7.853], [10.288, 6.881, 9.164], [7.386, 8.302, 8.901], [2.032, 4.129, 9.38], [1.099, 6.574, 9.983], [5.408, 3.419, 7.456], [9.9, 5.67, 8.158], [3.231, 7.739, 11.269], [6.634, 3.426, 11.434], [10.489, 1.35, 7.441], [3.357, 1.663, 6.161], [2.0, 5.288, 10.491], [8.288, 2.269, 6.521], [1.002, 4.988, 11.769], [2.886, 2.482, 16.852], [9.49, 9.882, 17.214], [7.666, 7.695, 10.393], [9.252, 4.658, 5.671], [2.946, 2.609, 7.442], [0.332, 9.541, 6.01], [2.458, 2.88, 11.95], [2.288, 4.052, 7.77], [7.985, 3.82, 6.202], [8.599, 2.178, 9.157], [9.178, 2.185, 10.698], [4.647, 9.438, 7.242], [2.758, 10.018, 9.295], [0.233, 6.815, 5.988], [1.908, 10.267, 7.96], [6.268, 4.406, 8.446], [8.918, 1.454, 7.759], [4.84, 5.424, 5.838], [1.682, 1.522, 16.479], [10.433, 8.205, 8.237], [2.113, 7.752, 12.464], [6.228, 3.838, 9.937], [7.622, 9.087, 7.516], [9.294, 7.252, 10.415], [4.16, 0.255, 6.388], [5.475, 5.844, 8.413], [0.599, 1.363, 13.758], [4.175, 7.852, 6.994], [10.364, 5.351, 6.626], [8.543, 8.26, 6.463], [1.026, 4.237, 6.769], [4.439, 6.2, 15.526], [5.325, 7.298, 14.757], [4.233, 2.712, 5.244], [5.999, 10.202, 13.001], [5.255, 3.833, 5.86], [0.044, 4.329, 19.028], [6.524, 0.738, 22.645], [6.703, 2.571, 18.598], [6.528, 4.237, 22.655], [1.273, 0.736, 22.646], [7.853, 4.547, 18.249], [2.569, 9.478, 22.277], [7.635, 7.621, 17.746], [6.481, 6.077, 18.544], [9.294, 2.485, 20.886], [5.752, 0.771, 18.966], [6.952, 10.228, 16.595], [7.578, 1.274, 14.412], [8.966, 7.737, 22.698], [6.572, 5.984, 20.693], [4.153, 3.946, 17.21], [9.623, 8.508, 12.943], [6.569, 9.487, 20.688], [1.396, 6.029, 18.631], [5.835, 2.756, 16.815], [0.18, 2.193, 16.527], [2.437, 7.684, 18.22], [6.574, 2.494, 20.691], [7.626, 8.724, 14.39], [8.693, 0.824, 16.19], [1.321, 5.982, 20.693], [2.571, 2.481, 22.279], [6.525, 7.738, 22.647], [6.228, 9.377, 18.377], [8.455, 2.072, 17.754], [7.821, 9.484, 22.272], [4.041, 9.48, 20.886], [-0.093, 0.735, 21.172], [7.822, 2.483, 22.276], [2.807, 4.802, 18.276], [7.822, 5.984, 22.278], [2.57, 5.979, 22.281], [-0.094, 7.734, 21.172], [3.714, 7.731, 22.704], [2.638, 8.749, 16.643], [3.719, 4.23, 22.705], [4.814, 1.777, 14.242], [5.155, 7.732, 21.176], [10.341, 7.544, 18.993], [4.044, 5.982, 20.893], [8.321, 10.276, 13.076], [1.273, 7.731, 22.648], [-0.09, 4.235, 21.176], [4.522, 4.592, 15.146], [9.642, 7.973, 17.286], [8.966, 0.732, 22.697], [9.293, 9.486, 20.88], [5.444, 7.699, 19.147], [3.714, 0.726, 22.699], [1.324, 2.491, 20.692], [5.129, 5.946, 17.032], [8.339, 3.877, 15.49], [1.861, 0.05, 17.073], [5.697, 9.224, 15.215], [5.16, 4.234, 21.18], [3.647, 0.597, 12.486], [9.568, 3.918, 17.419], [5.371, 4.162, 18.979], [4.046, 2.484, 20.892], [1.32, 9.482, 20.69], [8.969, 4.232, 22.699], [5.155, 0.732, 21.174], [4.791, 8.942, 17.024], [0.346, 7.028, 12.403], [1.277, 4.234, 22.654], [3.788, 9.868, 14.923], [9.294, 5.984, 20.889], [3.429, 0.753, 14.4], [2.878, 6.694, 15.641], [8.384, 6.184, 13.197], [1.108, 6.558, 15.559], [0.166, 2.658, 10.776], [0.442, 6.1, 14.157], [0.956, 3.365, 11.926], [0.154, 5.702, 16.782], [9.541, 4.563, 14.028], [7.144, 5.768, 12.321], [9.919, 0.453, 14.39], [5.878, 2.016, 11.731], [1.927, 1.33, 14.774], [6.356, 3.195, 14.822], [6.384, 4.419, 12.707], [5.887, 9.022, 11.933], [8.461, 7.696, 13.632]]}, "run_times": ["melt and quench of 2 cells with the learned potential PET-MAD, 64 runs (161 atoms): 4,097 to 6,039 s each on 4 vCPUs (AMD EPYC).", "r²SCAN relaxation, 128 runs (161 atoms): 120 to 942 s each on 16 vCPUs (AMD EPYC, Intel Xeon).", "HSE06 single point, 4 runs (161 atoms): 430 to 622 s each on 16 vCPUs (AMD EPYC)."]}